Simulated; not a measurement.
{"fragment": "TiCl4", "formula": "TiCl4", "covered_by": "Al*, 24 in the cell, or 17.1 a nm²", "face": "Al₃Ti(110)", "about": "Part of a network of reactions for the thermal atomic layer deposition of Al3Ti on itself. The slab was cut from the crystal at rev-vdW-DF2's lattice (a = 3.833, c = 8.610 Å), and is 8.1 Å thick, with its lowest 57% of atoms held and Al outermost. In rev-vdW-DF2 it had the lowest surface energy of 23 endings of 9 low-index faces that aren't polar, each in its smallest cell, at chemical potentials midway between those of the film's equilibria with its two neighbouring solids. In rev-vdW-DF2's tests of this slab with Cl, CO and an adatom, a finer k-mesh than the energies' moved an energy of adsorption by up to 0.03 eV (1.9%), a wider cell (where the site was the same) by 0.007 eV (0.5%), and more held layers by 0.07 eV (4.5%), where the percentages are of those energies' mean size.", "method": "Plane-wave PAW DFT in our DFT code. rev-vdW-DF2 made the structures and vibrations, from starts that learned potentials proposed, and r²SCAN+rVV10, optB88-vdW and RPBE are single points on those structures. optB88-vdW is close kin to rev-vdW-DF2, so their agreement shows little. RPBE has no dispersion, so it binds large fragments too weakly, to the slab and to each other. A star marks what is adsorbed. Energies are electronic, with no zero-point energy unless they say so. PET-MAD ran with D3 dispersion. The slab is Al66Ti18, with its lowest 48 atoms held, in a cell of 1.40 nm² by 30 Å, with a dipole correction. Its k-mesh is 2×2 shifted for structures and 3×3 shifted for energies, which are extrapolated from a Gaussian smearing of 0.2 eV. Each energy had a search for lower electronic states. rev-vdW-DF2's also tested for a magnet, and the other methods have spin only where it found one. In a bond or a structure the slab's atoms are marked (s) and the layer's (l), and z is from the slab's highest atom under the layer alone. Atoms count as bonded within 1.22 times the sum of their covalent radii plus 0.1 Å, and hollows of different stacking aren't told apart. Wavenumbers are with the slab held still, so by the reduced mass the stretch of a bond to one of its atoms is too low, by up to about half where that atom is much the lighter. The layer is held still too, so the stretch of a heavy atom's bond to one of its light atoms can be several times too low. The layer serves as the surface. Its atoms stay near their places in the lowest arrangement found in which all touch the slab, and none of the slab's moves by over about 1.8 Å. Each energy is taken against that layer alone. Whatever the equation names is added to the whole layer. Whether such a layer would form, or last at a process's temperature, isn't tested here.", "the_layer_alone_in_rev-vdW-DF2": {"copies_by_their_bonds": {"Al to 1 Al": 12, "Al to 5 Al": 6, "Al to 4 Al and 1 Ti": 6}, "contacts_of_bonding_length_between_copies": {"Al–Al": 72}}, "known_errors": ["Against 9 binding energies of H, O and small molecules on Ru, Rh and Ir, derived from measurements, the mean absolute error was 0.33 eV (29% of the mean size) in rev-vdW-DF2, 0.49 (43%) in r²SCAN+rVV10, 0.33 (29%) in optB88-vdW and 0.29 (25%) in RPBE. In rev-vdW-DF2, all of them were too strong. RPBE's error is mostly that of NH₃ and two alkanes, which it binds too weakly or not at all. In rev-vdW-DF2, 7 differences between them of over 0.2 eV (0.61 on average) were 25% off, and 100% had the right sign. So rev-vdW-DF2 missed our pass mark (0.2 eV and 25%, with differences under 50% off and 85% right in sign). Trends between faces are barely tested. No measured case had a halogen, a precursor or a large ligand, or was on Mo or a compound.", "In all 26 whole reactions that were checked against tabulated enthalpies (of metal halides, carbonyls and RuO₄), all four methods put the way from the gaseous precursor to the film too far uphill, by a mean 1.6 to 1.9 eV a molecule (47% to 57% of the mean size). Their spread doesn't show this error, and how it's shared among the steps is unknown.", "That check is of clean faces. Among spectators only two values were checked, water's binding among O on Ru and CO's barrier to burning among O on Rh (with 0.44 of a layer, against the measured 0.5), and the mean absolute error was 0.18 eV (20% of the mean size) in rev-vdW-DF2, 0.33 (37%) in r²SCAN+rVV10, 0.18 (21%) in optB88-vdW and 0.27 (30%) in RPBE. These are too few for a pass.", "A lower arrangement may exist. A fragment that is no step's reactant has seldom had such a start.", "Of 161 random states and tops on covered faces, a search twice as long from another seed found one lower by over 0.1 eV for 29 (18%), by 1.12 eV at most, and only a higher one for 25. It found one for 1 of the 2 that had none.", "In 14 random cases with no spin in the narrower cells, VASP's r²SCAN+rVV10 gave the saddles' heights over their two ends within 0.008 eV of this program's on average (1.0% of their mean size), and 0.04 eV at worst."], "search": "The learned potential PET-MAD relaxed 112 starts, and then 96 changes to the lowest. The starts brought the free molecule down onto the layer, so a lower form may lie behind a barrier. Another learned potential relaxed the lowest again, with more starts. DFT relaxed 5 of the proposed structures.", "reaction": "TiCl4(g) → TiCl4*", "its_energy_eV": {"covered": {"rev-vdW-DF2": -0.56, "r²SCAN+rVV10": -0.5, "optB88-vdW": -0.68, "RPBE": 0.16, "range": "0.84 eV, 177% of their mean size (0.18 eV without RPBE)", "signs": "differ, but only by RPBE's"}, "clean": {"rev-vdW-DF2": -2.34, "r²SCAN+rVV10": -2.47, "optB88-vdW": -2.37, "RPBE": -1.07}}, "rise_from_the_clean_face_eV": {"rev-vdW-DF2": 1.78, "r²SCAN+rVV10": 1.97, "optB88-vdW": 1.69, "RPBE": 1.23, "range": "0.74 eV, 44% of their mean size (0.28 eV without RPBE)", "signs": "agree"}, "in_rev-vdW-DF2": {"bonded": "no bond to the slab", "bonded_on_the_clean_face": "Ti to 4 Al and 1 Ti; Cl to 1 Al (×4)", "bonds_to_the_slab_Å": "none, and the nearest contact is 3.28 Å", "own_bonds_Å": {"Ti1–Cl2": 2.19, "Ti1–Cl3": 2.21, "Ti1–Cl4": 2.23, "Ti1–Cl5": 2.23}, "bader_charge_e": -0.42, "bader_charges_e": {"Ti1": 1.85, "Cl2": -0.52, "Cl3": -0.56, "Cl4": -0.6, "Cl5": -0.6}, "work_function_eV": {"the_layer_alone": 4.32, "with_it": 4.77}, "moment_of_the_cell_μB": 0.28, "wavenumbers_cm-1": "12 13 23 32 36 37 90 94 106 119 119 311 421 443 473", "structure_Å": "Ti1 0.00 0.00 6.58; Cl2 0.01 0.58 8.69; Cl3 -0.05 -2.20 6.32; Cl4 -1.74 0.90 5.52; Cl5 1.77 0.83 5.52"}, "notes": ["TiCl4* is bound differently on the clean face (Ti to 4 Al and 1 Ti; Cl to 1 Al (×4)), so the two faces' values are of unlike states."], "doubts": ["Some of these results are doubtful; see the notes after them."], "notes_on_the_results": {"doubts": ["TiCl4* has no bond to the surface, but a Bader charge of -0.42 e in rev-vdW-DF2. The energy of such a transfer of charge depends on the cell's area, and these functionals tend to overstate it."]}, "run_times": ["a search for a fragment's layers with the learned potential PET-MAD (114 atoms): 1,811 s on 16 vCPUs (AMD EPYC).", "anneals by molecular dynamics, and relaxations with a learned potential, and not DFT (108 atoms): 63 s on one shared H100.", "relaxations with a learned potential, and not DFT, 2 runs (108 to 113 atoms): 2 to 22 s each on one shared H100.", "rev-vdW-DF2 relaxation of a slab in our DFT code, 8 runs (108 to 113 atoms): 74 to 825 s each on 16 vCPUs (AMD EPYC, Intel Xeon).", "rev-vdW-DF2 single point on a slab in our DFT code, with a search for lower electronic states, 3 runs (108 atoms): 25 to 234 s each on 16 vCPUs (AMD EPYC).", "a search for a fragment's poses with the learned potential PET-MAD (113 atoms): 440 s on 16 vCPUs (AMD EPYC).", "r²SCAN+rVV10 single point on a slab in our DFT code, with a search for lower electronic states (108 atoms): 122 s on 16 vCPUs (AMD EPYC).", "optB88-vdW single point on a slab in our DFT code, with a search for lower electronic states (108 atoms): 81 s on 16 vCPUs (Intel Xeon).", "RPBE single point on a slab in our DFT code, with a search for lower electronic states (108 atoms): 51 s on 16 vCPUs (Intel Xeon).", "rev-vdW-DF2 single point on a slab in our DFT code, with a search for lower electronic states (113 atoms): 128 s on 32 vCPUs (AMD EPYC).", "rev-vdW-DF2 force constants of an adsorbate by finite differences in our DFT code (113 atoms): 607 s on 16 vCPUs (AMD EPYC).", "r²SCAN+rVV10 single point on a slab in our DFT code, with a search for lower electronic states (113 atoms): 614 s on 32 vCPUs (AMD EPYC).", "optB88-vdW single point on a slab in our DFT code, with a search for lower electronic states (113 atoms): 108 s on 32 vCPUs (AMD EPYC).", "RPBE single point on a slab in our DFT code, with a search for lower electronic states (113 atoms): 88 s on 32 vCPUs (AMD EPYC)."]}